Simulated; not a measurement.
{"formula": "MoAl5", "space_group": "P321", "property": "surface energy and work function", "of": {"face": "(1 0 -1 0)", "termination": "Mo3Al17, with Mo4Al16 at 1.41 Å beneath it as cut"}, "method": {"name": "r²SCAN on a slab", "program": "dft", "known_error": "In our r²SCAN tests, work functions were 0.2 eV too low on average and up to 0.7 (37 faces of 16 crystals), and five elements' mean surface energies within 21% of measurement; compounds' are untested."}, "notes": ["The surface stress is rough: in our test on one face of a metal, it went from 0.8 to 1.9 N/m with the mesh and the thickness.", "The cut breaks 38.2 Al–Al (2.70 to 2.90 Å) and 17.7 Mo–Al (2.71 to 2.82 Å) bonds per nm², for the two new faces together.", "The slab is bare and stoichiometric. A learned potential (PET-OMat) chose its cut and starting positions, from which r²SCAN relaxed it. A reconstruction may have been missed, and no other thickness was tried."], "values": {"surface_energy_J_per_m2": 1.76, "work_function_eV": 4.03, "tensile_surface_stress_averaged_over_directions_N_per_m": 0.8, "outer_atoms_move_out_from_slab_middle_A": {"Al": {"least": -0.32, "greatest": 0.1}, "Mo": -0.21}}, "structure": {"cell": {"a": 4.89, "c": 43.873}, "sites": [["Mo", "2c", 0, 0, 0.1497], ["Mo", "2c", 0, 0, 0.351], ["Mo", "2d", "1/3", "2/3", 0.0496], ["Mo", "2d", "1/3", "2/3", 0.2508], ["Mo", "2d", "1/3", "2/3", 0.5496], ["Al", "2c", 0, 0, 0.0487], ["Al", "2c", 0, 0, 0.2502], ["Al", "2c", 0, 0, 0.4515], ["Al", "2d", "1/3", "2/3", 0.1502], ["Al", "2d", "1/3", "2/3", 0.3516], ["Al", "2d", "1/3", "2/3", 0.4487], ["Al", "2d", "1/3", "2/3", 0.6511], ["Al", "2d", "1/3", "2/3", 0.7498], ["Al", "2d", "1/3", "2/3", 0.8499], ["Al", "2d", "1/3", "2/3", 0.9486], ["Al", "3e", 0.6587, 0, 0], ["Al", "3f", 0.3421, 0, 0.5], ["Al", "6g", -0.0069, 0.3252, 0.6996], ["Al", "6g", -0.0076, 0.3264, 0.9001], ["Al", "6g", 0.0056, 0.6721, 0.2002], ["Al", "6g", -0.0092, 0.6661, 0.4004]], "relaxed_in": "r²SCAN", "starting_structure": "a measured one from the Crystallography Open Database", "slab": {"atoms": 180, "thickness_A": 12.7, "surface_cell": {"a": 4.89, "b": 43.87, "gamma": 90.0}}}, "ground_state": {"method": "r²SCAN", "program": "dft", "energy_above_hull_meV_per_atom": 0, "magnetic_order": "none"}, "run_times": {"this_property": ["The learned potential PET-OMat, first guess at the structure, which DFT may not use (60 atoms): 20 s on 4 vCPUs (Intel Xeon).", "The learned potential PET-OMat, screening and relaxations of candidate slabs, 7 runs: from 7 s (at most 112 atoms) to 4.0 min (at most 200 atoms, 7 faces) on 16 vCPUs (AMD EPYC), summing to 9.3 min.", "r²SCAN relaxation in a fixed cell, 5 runs (cell with vacuum): from 38 s (60 atoms, 64 k-points, 6 steps) to 5.4 min (180 atoms, 8 k-points, 6 steps) on 16 vCPUs (AMD EPYC), summing to 14 min.", "r²SCAN single point, 8 runs: from 56 s (60 atoms, 288 k-points) to 7.0 min (180 atoms, 24 k-points, cell with vacuum) on 16 vCPUs (AMD EPYC), summing to 31 min.", "Together these used 15 vCPU-hours.", "These runs were for 5 cuts of its faces together."]}}